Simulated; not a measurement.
{"formula": "Ir2CuGe", "space_group": "Fm-3m", "property": "Bader charges", "method": {"name": "r²SCAN, with Bader's analysis of the density", "program": "our DFT code", "known_error": "In our tests on over 100 crystals, our DFT code's and VASP's mean charges of an element differed by 0.01 e in the median, and by about 0.3 e at most, in perchlorates, where our DFT code's match a calculation with all the electrons."}, "notes": ["A Bader charge is not an oxidation state: in a salt it's usually smaller, and in an alloy it also counts how the atoms share the space.", "Our own script averages the atoms' charges, and gives any maximum of the density on a bond between two like atoms of a non-metal or metalloid to those atoms.", "Electrons between the atoms, as in an electride, count as an atom's unless the density has a maximum there.", "The values leave out spin–orbit coupling."], "structure": {"cell": {"a": 5.974}, "sites": [["Ir", "8c", 0.25, 0.25, 0.25], ["Cu", "4a", 0, 0, 0], ["Ge", "4b", 0.5, 0.5, 0.5]], "relaxed_in": "r²SCAN", "starting_structure": "a calculated one from the Alexandria database"}, "values": {"mean_charges_e": {"Ir": -0.56, "Cu": 0.36, "Ge": 0.77}, "mean_basin_volumes_Å3": {"Ir": 16.6, "Cu": 9.4, "Ge": 10.7}}, "ground_state": {"method": "r²SCAN", "program": "our DFT code", "energy_above_hull_meV_per_atom": 77, "magnetic_order": "none"}, "run_times": {"this_property": ["Our DFT code, r²SCAN single point with Bader charges (4 atoms, 16×16×16 k-mesh): 9 s on 4 vCPUs (AMD EPYC)."]}}